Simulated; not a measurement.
{"formula": "LaP3O9·3H2O", "space_group": "P-6", "property": "phonon spectrum", "method": {"name": "harmonic phonons by finite displacements in r²SCAN", "program": "Our DFT code for the forces and phonopy 4.13 for the interpolation, with our own scripts for the force constants and sums", "known_error": "In our tests of r²SCAN, 11 of 136 crystals with a measured structure had an imaginary mode, and in 7 crystals whose lowest mode was at 20i to 73i cm⁻¹, VASP's lay within 9 cm⁻¹ of it."}, "notes": ["The force constants are from frozen waves at 4 distinct wavevectors, on a superlattice that is at least 12 Å across.", "The LO–TO splitting is from Born charges and ε∞ found by perturbation theory in our DFT code with r²SCAN.", "The optical frequencies at Γ are without the shift of the longitudinal modes.", "The zone's boundary is listed only where a wave doubles the cell.", "The dispersion's lines are in the reciprocal axes of the conventional cell, and run from Γ up to the wave that doubles the primitive cell. A point with * is interpolated, which is least sure for the lowest branches, and can make a real mode imaginary. At ζ = 0 the longitudinal modes have their shift for that direction.", "A negative frequency is an imaginary one.", "The remaining notes are on the crystal's structure and ground state.", "The gap in r²SCAN is typically 20 to 30% too narrow, by our tests."], "caution": "Some of these results are doubtful; see the notes after them.", "structure": {"cell": {"a": 6.699, "c": 6.183}, "sites": [["La", "1a", 0, 0, 0], ["H", "6l", 0.0411, 0.497, 0.1233], ["P", "3k", 0.3877, 0.2807, 0.5], ["O", "3j", 0.0335, 0.4043, 0], ["O", "3k", 0.476, 0.0988, 0.5], ["O", "6l", 0.2687, 0.2636, 0.2921]], "relaxed_in": "r²SCAN", "starting_structure": "a measured one from the Crystallography Open Database"}, "values": {"has_imaginary_modes": true, "most_imaginary_frequency_cm-1": -40, "most_imaginary_at": "M", "highest_frequency_cm-1": 3739, "optical_frequencies_at_gamma_cm-1": [66, 66, 80, 108, 108, 117, 124, 124, 138, 138, 156, 159, 210, 210, 235, 266, 266, 275, 299, 299, 300, 313, 313, 348, 353, 353, 363, 363, 409, 446, 446, 448, 448, 473, 474, 490, 490, 501, 501, 576, 600, 627, 662, 752, 752, 922, 1024, 1024, 1098, 1098, 1171, 1239, 1239, 1256, 1651, 1657, 1657, 3670, 3670, 3674, 3715, 3715, 3716], "highest_longitudinal_frequency_at_gamma_cm-1": 3739, "frequencies_at_zone_boundary_cm-1": {"M": [-40, 30, 55, 65, 88, 102, 107, 109, 117, 118, 134, 135, 139, 154, 168, 213, 216, 220, 258, 265, 267, 290, 292, 300, 327, 338, 342, 352, 357, 363, 374, 408, 448, 448, 454, 458, 462, 495, 496, 518, 520, 529, 558, 602, 628, 648, 753, 767, 922, 1031, 1082, 1099, 1122, 1169, 1238, 1242, 1254, 1649, 1657, 1668, 3671, 3671, 3680, 3715, 3716, 3716], "L": [29, 52, 56, 91, 93, 97, 104, 111, 118, 136, 137, 141, 154, 159, 163, 206, 207, 213, 265, 267, 271, 275, 296, 303, 314, 340, 348, 357, 369, 378, 393, 407, 423, 451, 459, 464, 470, 480, 494, 500, 507, 531, 572, 602, 626, 647, 758, 767, 922, 1027, 1055, 1098, 1101, 1172, 1241, 1254, 1294, 1643, 1650, 1655, 3668, 3670, 3672, 3719, 3723, 3725], "A": [44, 44, 71, 71, 83, 83, 96, 112, 130, 130, 135, 148, 148, 172, 182, 203, 203, 212, 266, 267, 267, 299, 299, 324, 327, 327, 329, 354, 354, 368, 368, 421, 421, 430, 461, 461, 469, 492, 492, 500, 500, 534, 536, 602, 646, 649, 758, 758, 922, 1024, 1024, 1101, 1101, 1171, 1237, 1237, 1349, 1647, 1651, 1651, 3667, 3667, 3674, 3719, 3719, 3739]}, "dispersion_cm-1": {"(ζ, 0, 0)": {"ζ = 0": [0, 0, 0, 66, 66, 80, 108, 109, 117, 124, 138, 138, 150, 156, 159, 210, 210, 235, 266, 269, 275, 299, 300, 302, 313, 313, 348, 353, 361, 363, 363, 409, 446, 446, 448, 466, 473, 474, 490, 501, 501, 543, 576, 600, 627, 662, 752, 773, 922, 1024, 1080, 1098, 1130, 1171, 1239, 1239, 1256, 1651, 1657, 1668, 3670, 3674, 3679, 3715, 3715, 3716], "ζ = 1/4*": [-27, 37, 38, 57, 60, 102, 103, 106, 118, 127, 132, 137, 146, 156, 164, 210, 212, 230, 263, 266, 270, 295, 296, 301, 319, 327, 339, 357, 359, 364, 368, 409, 447, 449, 449, 462, 468, 485, 499, 500, 509, 540, 568, 600, 626, 656, 753, 770, 921, 1027, 1081, 1099, 1126, 1170, 1239, 1240, 1255, 1650, 1657, 1668, 3670, 3673, 3679, 3715, 3715, 3716], "ζ = 5/12*": [-40, 34, 53, 63, 84, 102, 107, 108, 118, 119, 135, 135, 140, 155, 168, 212, 215, 222, 259, 265, 267, 291, 292, 301, 326, 338, 339, 353, 357, 363, 373, 408, 448, 449, 453, 458, 463, 494, 497, 515, 517, 533, 559, 602, 627, 649, 753, 767, 921, 1031, 1082, 1099, 1123, 1169, 1238, 1241, 1254, 1649, 1657, 1668, 3671, 3672, 3680, 3715, 3715, 3716], "ζ = 1/2": [-40, 30, 55, 65, 88, 102, 107, 109, 117, 118, 134, 135, 139, 154, 168, 213, 216, 220, 258, 265, 267, 290, 292, 300, 327, 338, 342, 352, 357, 363, 374, 408, 448, 448, 454, 458, 462, 495, 496, 518, 520, 529, 558, 602, 628, 648, 753, 767, 922, 1031, 1082, 1099, 1122, 1169, 1238, 1242, 1254, 1649, 1657, 1668, 3671, 3671, 3680, 3715, 3716, 3716]}, "(ζ, ζ, 0)": {"ζ = 0": [0, 0, 0, 66, 66, 80, 108, 109, 117, 124, 138, 138, 150, 156, 159, 210, 210, 235, 266, 269, 275, 299, 300, 302, 313, 313, 348, 353, 361, 363, 363, 409, 446, 446, 448, 466, 473, 474, 490, 501, 501, 543, 576, 600, 627, 662, 752, 773, 922, 1024, 1080, 1098, 1130, 1171, 1239, 1239, 1256, 1651, 1657, 1668, 3670, 3674, 3679, 3715, 3715, 3716], "ζ = 1/3*": [-34, 28, 67, 81, 81, 101, 109, 109, 114, 114, 134, 134, 142, 149, 167, 211, 216, 219, 259, 265, 267, 292, 294, 297, 326, 338, 350, 353, 357, 358, 375, 408, 448, 453, 455, 455, 457, 498, 499, 518, 520, 533, 555, 603, 627, 646, 751, 768, 921, 1043, 1070, 1101, 1122, 1169, 1238, 1242, 1253, 1649, 1655, 1670, 3671, 3671, 3680, 3715, 3716, 3716], "ζ = 1/2": [-40, 30, 55, 65, 88, 102, 107, 109, 117, 118, 134, 135, 139, 154, 168, 213, 216, 220, 258, 265, 267, 290, 292, 300, 327, 338, 342, 352, 357, 363, 374, 408, 448, 448, 454, 458, 462, 495, 496, 518, 520, 529, 558, 602, 628, 648, 753, 767, 922, 1031, 1082, 1099, 1122, 1169, 1238, 1242, 1254, 1649, 1657, 1668, 3671, 3671, 3680, 3715, 3716, 3716]}, "(0, 0, ζ)": {"ζ = 0": [0, 0, 0, 66, 66, 80, 108, 108, 117, 124, 124, 138, 138, 156, 193, 210, 210, 243, 266, 266, 275, 299, 299, 307, 313, 313, 348, 353, 353, 363, 363, 422, 446, 446, 448, 448, 474, 490, 490, 496, 501, 501, 576, 600, 627, 662, 752, 752, 922, 1024, 1024, 1098, 1098, 1171, 1239, 1239, 1350, 1651, 1657, 1657, 3670, 3670, 3674, 3715, 3715, 3739], "ζ = 1/4*": [28, 28, 63, 63, 81, 99, 103, 103, 121, 126, 126, 142, 142, 146, 196, 207, 207, 231, 266, 266, 269, 299, 299, 319, 320, 320, 336, 354, 354, 366, 366, 427, 429, 429, 459, 459, 471, 491, 491, 500, 500, 507, 563, 601, 634, 658, 755, 755, 922, 1024, 1024, 1100, 1100, 1171, 1238, 1238, 1350, 1649, 1654, 1654, 3668, 3668, 3674, 3717, 3717, 3739], "ζ = 1/2": [44, 44, 71, 71, 83, 83, 96, 112, 130, 130, 135, 148, 148, 172, 182, 203, 203, 212, 266, 267, 267, 299, 299, 324, 327, 327, 329, 354, 354, 368, 368, 421, 421, 430, 461, 461, 469, 492, 492, 500, 500, 534, 536, 602, 646, 649, 758, 758, 922, 1024, 1024, 1101, 1101, 1171, 1237, 1237, 1349, 1647, 1651, 1651, 3667, 3667, 3674, 3719, 3719, 3739]}}, "density_of_states": {"bin_width_cm-1": 200, "percent_of_modes": [22, 24, 18, 8, 2, 8, 5, 0, 5, 0, 0, 0, 0, 0, 0, 0, 0, 0, 9], "percent_imaginary": 0.6}, "mean_frequency_cm-1": null, "zero_point_energy_meV_per_atom": null, "vibrational_entropy_J_per_K_mol_atoms": null, "isochoric_heat_capacity_J_per_K_mol_atoms": null}, "ground_state": {"method": "r²SCAN", "program": "our DFT code", "energy_above_hull_meV_per_atom": 32, "magnetic_order": "none"}, "notes_on_the_results": {"notes": ["There are imaginary modes at 1 of the 4 wavevectors that were calculated. The lowest calculated mode is 40i cm⁻¹ at M. It has 93% of its kinetic energy on O. H moves furthest. So the crystal would distort at 0 K, unless zero-point motion prevents it. Heat can make such a structure stable, which harmonic phonons can't show.", "The sums over the modes don't count as values, since they need every mode to be real. With every imaginary mode, which is 0.6% of all, taken as a real one of the same size, the sums over the zone give a mean frequency of 801 cm⁻¹, a zero-point energy of 148.9 meV per atom, and at 298 K an entropy of 16.7 and a heat capacity of 14.9 J/(K·mol of atoms). The lowest gap in the spectrum runs from 196 to 203 cm⁻¹."]}, "run_times": {"this_property": ["Our DFT code, r²SCAN single point, 27 runs (22 atoms, 48 k-points): 10 to 18 s each on 4 vCPUs (AMD EPYC), summing to 7.0 min.", "Our DFT code, r²SCAN single point, 84 runs (44 atoms, 24 k-points): 7 to 16 s each on 16 vCPUs (AMD EPYC), summing to 17 min.", "Our DFT code, r²SCAN DFPT permittivity and Born charges with their ground state (22 atoms, 4×4×4 k-mesh, further k-points of its own for the field's response): 10 s on 16 vCPUs (AMD EPYC).", "phonopy, phonon spectrum and thermal properties from given force constants (22 atoms): 8 s on 4 vCPUs (AMD EPYC).", "phonopy, phonon density of states from given force constants (22 atoms): 4 s on 4 vCPUs (AMD EPYC).", "phonopy, phonon dispersion from given force constants (22 atoms): 3 s on 4 vCPUs (AMD EPYC).", "Together these used 5.0 vCPU-hours."]}}